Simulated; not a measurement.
{"formula": "Li3PmHo2Te6", "space_group": "C2/m", "property": "orbital make-up of the electronic states", "method": {"name": "r²SCAN+rVV10, with Löwdin's projections of the states", "program": "our DFT code", "known_error": "In our tests on 61 crystals, our DFT code and VASP agreed within 0.05 eV on a centre and 1 point on a share nine times in ten, but another choice of orbitals often changes a share by 10 to 60% of itself, and typically moves a centre by 0.1 eV, or by 0.3 for an early metal's d and 0.7 for a metal's p."}, "notes": ["Our DFT code projects the states on free atoms' orbitals, made orthogonal by Löwdin's method, and our own script averages over energy, so counts and shares are approximate.", "A shell's centre is the mean energy of the middle 80% of its filled states, over all its element's atoms, and its marks are the means around their 10% and 90% points. Its count includes its share of the bonds, so a formally empty shell has one too.", "Energies are from the valence-band top, and states are counted down to −17 eV. A shell may have gaps between its marks, so its centre is a mean and needn't be a level. Weight in a distant band can pull a mark far out, and the centre too.", "The shares of the highest filled and the lowest empty state are means over any states that are degenerate with them. Those within 0.3 eV can differ, since a flatter band nearby can outweigh that state.", "The rest of the states lies in shells that aren't named, such as most elements' outer s, or in no orbital, as between the atoms. Most metals' empty p shells aren't projected on, so their neighbours' counts and shares take in part of that weight.", "The d shells of Pm and Ho are wide enough to take in part of the neighbours' states, so their weight in the filled states can be too high.", "These states are calculated without spin–orbit coupling, which would split Te 5p.", "The remaining notes are on the crystal's structure and ground state.", "Pm and Ho are calculated as trivalent, with their 4f electrons held in the core, so those moments and levels are left out. Their PAW files are pslibrary's, regenerated with an added f projector that was set by agreement with VASP.", "Without spin–orbit coupling, a narrow gap in r²SCAN+rVV10 of a compound of Sb, Te, Hg or Tl can be too wide as well as too narrow.", "With spin–orbit coupling a gap in r²SCAN+rVV10 is usually too narrow, so it needn't be nearer the real one than the gap without.", "The ground state's values with spin–orbit coupling are our DFT code's without it, plus the changes that VASP finds in r²SCAN, since our DFT code can't add it with our PAW files that hold 4f electrons in the core."], "caution": "The crystal's structure or ground state is in some doubt; see the notes after the results.", "structure": {"cell": {"a": 7.511, "b": 13.011, "c": 7.451, "beta": 109.59}, "sites": [["Li", "2a", 0, 0, 0], ["Li", "4g", 0, 0.3346, 0], ["Pm", "2d", 0, 0.5, 0.5], ["Ho", "4h", 0, 0.1668, 0.5], ["Te", "4i", 0.2445, 0, 0.7565], ["Te", "8j", 0.2445, 0.1704, 0.2443]], "relaxed_in": "r²SCAN+rVV10", "starting_structure": "a calculated one from the Alexandria database"}, "values": {"filled_shells": {"Pm 5d": {"electrons_per_atom": 1.9, "centre_eV": null, "lower_mark_eV": null, "upper_mark_eV": -1.2}, "Ho 5d": {"electrons_per_atom": 1.9, "centre_eV": null, "lower_mark_eV": null, "upper_mark_eV": -1.2}, "Te 5s": {"electrons_per_atom": 1.7, "centre_eV": -10.44, "lower_mark_eV": -10.8, "upper_mark_eV": -9.4}, "Te 5p": {"electrons_per_atom": 4.8, "centre_eV": -2.02, "lower_mark_eV": -3.4, "upper_mark_eV": -0.8}}, "shares_within_0.3_eV_of_the_valence_band_top_percent": {"Te 5p": 95, "Ho 5d": 2, "Pm 5d": 1, "the rest": 2}, "shares_within_0.3_eV_of_the_conduction_band_bottom_percent": {"Ho 5d": 49, "Pm 5d": 33, "Te 5p": 9, "the rest": 8}, "shares_of_the_highest_filled_state_percent": {"Te 5p": 97, "the rest": 3}, "shares_of_the_lowest_empty_state_percent": {"Ho 5d": 51, "Pm 5d": 34, "Te 5p": 7, "the rest": 8}}, "ground_state": {"method": "r²SCAN+rVV10", "program": "our DFT code", "energy_above_hull_meV_per_atom": 0, "magnetic_order_without_4f_moments": "none"}, "notes_on_the_results": {"notes": ["Part of Pm 5d lies far down, among the s bands, which pull its lower mark down to −8.6 eV, and can pull its centre too, which comes out at −2.66 eV, so neither is given as a value.", "Part of Ho 5d lies far down, among the s bands, which pull its lower mark down to −9.2 eV, and can pull its centre too, which comes out at −2.76 eV, so neither is given as a value.", "The remaining notes are on the crystal's structure and ground state.", "The ground state's band edges weren't searched for again with spin–orbit coupling, so its gap with that may be too wide."]}, "run_times": {"this_property": ["Our DFT code, r²SCAN+rVV10 single point with density of states (12 atoms, 4×4×4 k-mesh, 648-point k-mesh for the density of states): 40 s on 16 vCPUs (Intel Xeon)."]}}